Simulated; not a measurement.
{"material": "Ir₂P on AlGaN₂(000-1)", "family": "contacts to nitride semiconductors", "design": {"semiconductor": "AlGaN2", "face": "(000-1)", "contact": "Ir2P"}, "name": "Ir₂P on AlGaN₂(000-1)", "semiconductor": "AlGaN2", "semiconductor_face": "(000-1)", "contact": "Ir2P", "contact_structure": "relaxed from COD 1539075", "contact_space_group": "Fm-3m", "spin": "none, so any magnetic order is left out", "terminating_element": null, "segregated_element": null, "method": "Periodic cells of alternating semiconductor and contact, each with two interfaces and its own orientation of the contact, which takes the strain. The learned potential PET-MAD chose each cell's endings and arrangement. Our DFT code then relaxed all but the semiconductor's middle in r²SCAN (PAW, 480 eV). A barrier joins r²SCAN's Fermi level to the bulk's HSE06 band edges through the electrostatic potential in that middle, with spin–orbit coupling in the valence edge. It is the named face's, and the interface energy is the mean of that face's and the opposite one's. The interface energy is against the bulk semiconductor and the strained contact, whose strain energy is the learned potential's, at the chemical potentials given, which are in the middle of any range that is left free, and against the pure element for any added atoms. That with no reservoir has each cell at the potentials that favour it least, of those that the two crystals allow with the difference between the two mixed elements held as given. A relaxation has settled once its forces are under 0.12 eV/Å and the next step promises under 0.03 eV, or once they are under 0.35 eV/Å and two steps have gained under 0.03 eV.", "check_against_measurements": {"summary": "This method failed its comparison with measurements on such contacts. Against published electron barriers of 13 contacts on GaN and AlN, it was 1.16 eV off (root mean square), though studies of n-type and p-type layers differ by more than that among themselves. Within one study, the difference between two contacts was 1.00 eV off, which is worse than the 0.42 eV of predicting none. AlGaN₂, BN, most compounds and interface energies are unchecked. That comparison came before the search was made to favour stoichiometric faces, and a rerun of most of its cases was still worse than predicting none. The calculated gaps of GaN and AlN are 3.15 and 5.61 eV, against a measured 3.43 (Liu et al., MRS Proceedings) and 6.02 (Physical Review B 82, 075208, 2010). So these values are this method's, and aren't known to be a real contact's.", "properties": {}}, "notes": ["across this face the ordered alloy is a stack of pure planes, and each face is tried with only three of its four endings, so which parent compound's layer the contact meets, and a surplus of up to a plane, needn't be a preference", "on this polar face the barrier is rough, as the potential's slope in the semiconductor's middle is followed in a straight line to the face", "every interface is clean and at 0 K; the search lets the outer 3 to 4 Å of each crystal mix, which for a reactive metal can take up most or all of the contact, as that may be only 11 Å thick", "the search is short and can miss the lowest arrangement, and the barriers have no image lowering or band bending", "the k-mesh is shifted to leave out the zone's centre, so states at a band's very edge aren't sampled; a negative barrier means that the Fermi level lies in the band, and its size is rough", "VASP supplied the band edges' small steps from the k-mesh to the true extrema, and the spin–orbit shift", "the two mixed elements' chemical potentials differ as the energies of formation of AlN and GaN do, or as nearly as the contact allows", "in choosing the cells, any more or less N than a stoichiometric face has was priced at whichever end of the semiconductor's range of chemical potentials favours it least", "AlGaN₂ is an ordered crystal, which stands for the alloy with equal parts", "the search could add or remove outer atoms, so the element that meets the contact needn't be the one that usually ends this face"], "electron_barrier_eV": 1.53, "hole_barrier_eV": 2.66, "hse06_band_gap_eV": 4.18, "interface_energy_J_per_m2": 1.84, "interface_energy_with_no_reservoir_J_per_m2": 2.32, "values_are": "means over the cells", "cells_without_a_result": 0, "barrier_standard_error_eV": 0.16, "barrier_standard_error_is": "from the 0.27 eV by which such a contact's cells usually scatter", "chemical_potentials_against_the_elements_eV": {"Al": -2.6, "Ga": -0.65, "N": -0.65, "Ir": -0.36, "P": -0.71}, "cells": [{"contact_face": "(111)", "contact_strains_percent": [6.1, 6.1], "area_angstrom2": 60.0, "formula": "Al35Ga28Ir33N63P21", "electron_barrier_eV": 1.45, "hole_barrier_eV": 2.73, "interface_energy_J_per_m2": 1.99, "rough_electron_barrier_at_the_opposite_face_eV": 1.29, "k_mesh": [4, 4, 1], "largest_force_eV_per_angstrom": 0.114, "relaxation_settled": true, "thickest_mixed_layer_angstrom": 0.0, "contact_atoms": 54, "contact_atoms_over_3.6_angstrom_from_the_semiconductors": 36, "structure_from_the_learned_potential": {"lattice_angstrom": [[6.291, 5.448, 0.0], [-7.864, 2.724, 0.0], [2.309, 1.765, 37.229]], "species": ["P", "P", "P", "P", "Ir", "Ir", "Ir", "Ir", "Ir", "Ir", "Ir", "P", "P", "P", "P", "Al", "Al", "Al", "Al", "Al", "Al", "Al", "N", "N", "N", "N", "N", "N", "N", "Ga", "Ga", "Ga", "Ga", "Ga", "Ga", "Ga", "N", "N", "N", "N", "N", "N", "N", "Al", "Al", "Al", "Al", "Al", "Al", "Al", "N", "N", "N", "N", "N", "N", "N", "Ga", "Ga", "Ga", "Ga", "Ga", "Ga", "Ga", "N", "N", "N", "N", "N", "N", "N", "Al", "Al", "Al", "Al", "Al", "Al", "Al", "N", "N", "N", "N", "N", "N", "N", "Ga", "Ga", "Ga", "Ga", "Ga", "Ga", "Ga", "N", "N", "N", "N", "N", "N", "N", "Al", "Al", "Al", "Al", "Al", "Al", "Al", "N", "N", "N", "N", "N", "N", "N", "Ga", "Ga", "Ga", "Ga", "Ga", "Ga", "Ga", "N", "N", "N", "N", "N", "N", "N", "Al", "Al", "Al", "Al", "Al", "Al", "Al", "N", "N", "N", "N", "N", "N", "N", "P", "P", "P", "Ir", "P", "Ir", "Ir", "P", "Ir", "Ir", "Ir", "Ir", "Ir", "Ir", "Ir", "P", "P", "P", "P", "Ir", "Ir", "Ir", "Ir", "Ir", "Ir", "Ir", "Ir", "P", "P", "P", "P", "Ir", "Ir", "Ir", "Ir", "Ir", "Ir", "Ir", "Ir"], "cartesian_positions_angstrom": [[1.273, 2.878, -15.518], [4.445, 5.601, -15.509], [-2.675, 4.316, -15.436], [0.446, 7.06, -15.39], [-3.505, 2.108, -14.873], [3.702, 3.307, -14.858], [-0.356, 4.756, -14.856], [0.5, 0.668, -14.727], [1.482, 3.266, -13.178], [3.537, 5.449, -13.064], [-1.316, 2.511, -13.004], [-0.491, 0.377, -12.729], [-0.286, 4.564, -12.635], [-3.589, 2.128, -12.63], [3.701, 3.18, -12.616], [1.569, 2.761, -10.597], [3.165, 5.444, -10.534], [-1.54, 2.703, -10.516], [-4.656, 2.698, -10.457], [-0.002, 0.019, -10.424], [-3.186, 5.459, -10.392], [-0.025, 5.411, -10.383], [-6.244, 3.632, -10.016], [-1.588, 6.362, -9.932], [1.555, 6.331, -9.932], [-3.111, 3.644, -9.911], [-1.581, 0.909, -9.859], [0.007, 3.598, -9.856], [3.114, 3.649, -9.861], [-6.274, 3.642, -7.964], [-1.583, 0.912, -7.91], [1.576, 6.345, -7.926], [-3.13, 3.631, -7.916], [0.002, 3.61, -7.904], [3.127, 3.641, -7.908], [-1.578, 6.36, -7.905], [-4.716, 2.722, -7.309], [0.016, 0.01, -7.303], [-0.003, 5.444, -7.292], [-3.15, 5.452, -7.287], [1.575, 2.708, -7.274], [3.139, 5.451, -7.267], [-1.576, 2.723, -7.262], [-4.718, 2.724, -5.384], [-3.146, 5.448, -5.373], [-1.572, 2.723, -5.364], [0.001, 5.448, -5.376], [0.007, 0.003, -5.382], [1.575, 2.717, -5.369], [3.145, 5.449, -5.366], [-6.288, 3.627, -4.817], [3.145, 3.63, -4.816], [-3.149, 3.631, -4.819], [-1.573, 6.357, -4.824], [-1.568, 0.904, -4.817], [0.002, 3.632, -4.817], [1.57, 6.358, -4.819], [-6.291, 3.632, -2.846], [3.145, 3.632, -2.846], [-3.145, 3.632, -2.846], [-1.573, 6.356, -2.846], [-1.573, 0.908, -2.846], [0.0, 3.632, -2.846], [1.573, 6.356, -2.846], [-4.718, 2.724, -2.178], [-3.145, 5.448, -2.178], [-1.573, 2.724, -2.178], [0.0, 5.448, -2.178], [0.0, 0.0, -2.178], [1.573, 2.724, -2.178], [3.145, 5.448, -2.178], [-4.718, 2.724, -0.286], [-3.145, 5.448, -0.286], [-1.573, 2.724, -0.286], [0.0, 5.448, -0.286], [0.0, 0.0, -0.286], [1.573, 2.724, -0.286], [3.145, 5.448, -0.286], [-6.291, 3.632, 0.286], [3.145, 3.632, 0.286], [-3.145, 3.632, 0.286], [-1.573, 6.356, 0.286], [-1.573, 0.908, 0.286], [0.0, 3.632, 0.286], [1.573, 6.356, 0.286], [-6.291, 3.632, 2.252], [3.145, 3.632, 2.252], [-3.145, 3.632, 2.252], [-1.573, 6.356, 2.252], [-1.573, 0.908, 2.252], [0.0, 3.632, 2.252], [1.573, 6.356, 2.252], [-4.718, 2.724, 2.919], [-3.145, 5.448, 2.919], [-1.573, 2.724, 2.919], [0.0, 5.448, 2.919], [0.0, 0.0, 2.919], [1.573, 2.724, 2.919], [3.145, 5.448, 2.919], [-4.713, 2.723, 4.802], [-3.148, 5.449, 4.803], [-1.574, 2.726, 4.802], [-0.001, 5.449, 4.81], [-0.003, -0.001, 4.807], [1.578, 2.724, 4.808], [3.149, 5.448, 4.809], [-6.286, 3.626, 5.38], [3.15, 3.632, 5.407], [-3.146, 3.636, 5.402], [-1.582, 6.351, 5.391], [-1.573, 0.915, 5.393], [-0.001, 3.626, 5.384], [1.576, 6.359, 5.39], [-6.291, 3.616, 7.322], [-0.006, 3.62, 7.33], [1.592, 6.356, 7.34], [-3.144, 3.652, 7.355], [-1.596, 6.347, 7.345], [-1.575, 0.928, 7.35], [3.159, 3.636, 7.371], [0.004, 5.444, 7.964], [1.57, 2.702, 7.994], [-1.574, 8.17, 7.988], [3.158, 5.461, 8.037], [-4.712, 2.732, 8.043], [-1.587, 2.748, 8.054], [-3.151, 5.436, 8.106], [-0.054, 5.469, 9.811], [1.615, 2.71, 9.851], [6.244, 5.417, 9.859], [-4.718, 2.736, 9.905], [3.21, 5.454, 9.941], [-1.583, 2.701, 9.948], [-3.145, 5.474, 10.036], [1.56, 6.355, 10.407], [0.027, 3.646, 10.415], [3.102, 3.65, 10.44], [-1.546, 6.359, 10.448], [-1.525, 0.936, 10.475], [-6.31, 3.596, 10.499], [-3.17, 3.595, 10.673], [1.319, 6.057, 12.09], [0.308, 3.461, 12.118], [-6.652, 3.325, 12.232], [2.598, 4.136, 12.489], [-3.276, 3.446, 12.502], [-0.882, 6.508, 12.57], [-0.894, 1.467, 12.609], [4.799, 4.644, 13.082], [-5.123, 4.508, 13.443], [-3.418, 1.273, 13.497], [-1.307, 4.032, 13.558], [0.321, 1.97, 15.0], [3.658, 4.573, 15.084], [-0.389, 6.173, 15.091], [-3.488, 3.333, 15.201], [-1.144, 3.69, 15.83], [2.709, 2.454, 15.721], [1.899, 6.546, 15.683], [5.989, 5.224, 15.736], [-5.874, 2.96, 16.483], [-1.963, 1.46, 16.498], [-2.631, 5.564, 16.489], [1.19, 4.258, 16.438], [-1.128, 3.772, 18.083], [-5.056, 5.182, 18.018], [1.966, 6.528, 17.987], [-1.912, 7.864, 18.035], [-1.948, 1.52, 18.759], [-5.84, 2.893, 18.754], [1.229, 4.256, 18.722], [-2.716, 5.619, 18.724], [-0.339, 6.057, 19.498], [3.562, 4.736, 19.434], [-3.504, 3.331, 19.495], [0.443, 1.957, 19.448], [-1.917, 1.509, 21.026], [-5.837, 2.926, 21.027], [1.236, 4.196, 20.996], [-2.764, 5.63, 20.977]]}, "structure_relaxed_in_r2scan": {"lattice_angstrom": [[6.291, 5.448, 0.0], [-7.864, 2.724, 0.0], [2.282, 1.719, 37.203]], "species": ["P", "P", "P", "P", "Ir", "Ir", "Ir", "Ir", "Ir", "Ir", "Ir", "P", "P", "P", "P", "Al", "Al", "Al", "Al", "Al", "Al", "Al", "N", "N", "N", "N", "N", "N", "N", "Ga", "Ga", "Ga", "Ga", "Ga", "Ga", "Ga", "N", "N", "N", "N", "N", "N", "N", "Al", "Al", "Al", "Al", "Al", "Al", "Al", "N", "N", "N", "N", "N", "N", "N", "Ga", "Ga", "Ga", "Ga", "Ga", "Ga", "Ga", "N", "N", "N", "N", "N", "N", "N", "Al", "Al", "Al", "Al", "Al", "Al", "Al", "N", "N", "N", "N", "N", "N", "N", "Ga", "Ga", "Ga", "Ga", "Ga", "Ga", "Ga", "N", "N", "N", "N", "N", "N", "N", "Al", "Al", "Al", "Al", "Al", "Al", "Al", "N", "N", "N", "N", "N", "N", "N", "Ga", "Ga", "Ga", "Ga", "Ga", "Ga", "Ga", "N", "N", "N", "N", "N", "N", "N", "Al", "Al", "Al", "Al", "Al", "Al", "Al", "N", "N", "N", "N", "N", "N", "N", "P", "P", "P", "Ir", "P", "Ir", "Ir", "P", "Ir", "Ir", "Ir", "Ir", "Ir", "Ir", "Ir", "P", "P", "P", "P", "Ir", "Ir", "Ir", "Ir", "Ir", "Ir", "Ir", "Ir", "P", "P", "P", "P", "Ir", "Ir", "Ir", "Ir", "Ir", "Ir", "Ir", "Ir"], "cartesian_positions_angstrom": [[1.282, 2.829, -15.506], [4.473, 5.552, -15.513], [-2.647, 4.277, -15.462], [0.465, 6.974, -15.379], [-3.542, 2.101, -14.892], [3.737, 3.251, -14.861], [-0.316, 4.717, -14.895], [0.573, 0.596, -14.754], [1.501, 3.177, -13.18], [3.616, 5.461, -13.102], [-1.394, 2.596, -12.968], [-0.431, 0.527, -12.757], [-0.231, 4.557, -12.671], [-3.626, 2.123, -12.663], [3.719, 3.186, -12.628], [1.568, 2.759, -10.608], [3.18, 5.44, -10.556], [-1.547, 2.715, -10.502], [-4.665, 2.698, -10.466], [-0.009, 0.04, -10.448], [-3.193, 5.454, -10.427], [-0.015, 5.408, -10.413], [-6.249, 3.634, -9.99], [-1.588, 6.368, -9.958], [1.565, 6.329, -9.933], [-3.128, 3.645, -9.894], [-1.583, 0.914, -9.849], [0.007, 3.605, -9.846], [3.118, 3.65, -9.86], [-6.276, 3.644, -7.976], [-1.585, 0.912, -7.917], [1.576, 6.344, -7.946], [-3.135, 3.636, -7.926], [0.003, 3.612, -7.914], [3.126, 3.642, -7.926], [-1.58, 6.363, -7.941], [-4.719, 2.72, -7.299], [0.014, 0.007, -7.297], [-0.007, 5.45, -7.288], [-3.148, 5.458, -7.282], [1.575, 2.709, -7.263], [3.136, 5.451, -7.257], [-1.578, 2.725, -7.254], [-4.721, 2.724, -5.391], [-3.146, 5.451, -5.382], [-1.575, 2.725, -5.369], [-0.002, 5.45, -5.385], [0.006, 0.002, -5.39], [1.573, 2.718, -5.374], [3.142, 5.449, -5.371], [-6.29, 3.628, -4.809], [3.145, 3.631, -4.807], [-3.151, 3.634, -4.811], [-1.573, 6.358, -4.814], [-1.569, 0.906, -4.809], [0.001, 3.635, -4.809], [1.569, 6.359, -4.81], [-6.291, 3.632, -2.846], [3.145, 3.632, -2.846], [-3.145, 3.632, -2.846], [-1.573, 6.356, -2.846], [-1.573, 0.908, -2.846], [0.0, 3.632, -2.846], [1.573, 6.356, -2.846], [-4.718, 2.724, -2.178], [-3.145, 5.448, -2.178], [-1.573, 2.724, -2.178], [0.0, 5.448, -2.178], [0.0, 0.0, -2.178], [1.573, 2.724, -2.178], [3.145, 5.448, -2.178], [-4.718, 2.724, -0.286], [-3.145, 5.448, -0.286], [-1.573, 2.724, -0.286], [0.0, 5.448, -0.286], [0.0, 0.0, -0.286], [1.573, 2.724, -0.286], [3.145, 5.448, -0.286], [-6.291, 3.632, 0.286], [3.145, 3.632, 0.286], [-3.145, 3.632, 0.286], [-1.573, 6.356, 0.286], [-1.573, 0.908, 0.286], [0.0, 3.632, 0.286], [1.573, 6.356, 0.286], [-6.291, 3.632, 2.252], [3.145, 3.632, 2.252], [-3.145, 3.632, 2.252], [-1.573, 6.356, 2.252], [-1.573, 0.908, 2.252], [0.0, 3.632, 2.252], [1.573, 6.356, 2.252], [-4.718, 2.724, 2.919], [-3.145, 5.448, 2.919], [-1.573, 2.724, 2.919], [0.0, 5.448, 2.919], [0.0, 0.0, 2.919], [1.573, 2.724, 2.919], [3.145, 5.448, 2.919], [-4.713, 2.73, 4.806], [-3.148, 5.456, 4.81], [-1.574, 2.732, 4.808], [-0.002, 5.456, 4.815], [-0.003, 0.005, 4.813], [1.579, 2.73, 4.813], [3.15, 5.453, 4.815], [-6.285, 3.634, 5.375], [3.15, 3.639, 5.404], [-3.146, 3.644, 5.395], [-1.581, 6.359, 5.389], [-1.572, 0.922, 5.388], [0.0, 3.635, 5.377], [1.577, 6.367, 5.384], [-6.288, 3.63, 7.323], [-0.005, 3.635, 7.329], [1.593, 6.372, 7.34], [-3.143, 3.667, 7.355], [-1.595, 6.36, 7.353], [-1.572, 0.941, 7.353], [3.16, 3.647, 7.38], [0.009, 5.458, 7.953], [1.567, 2.717, 7.981], [-1.569, 8.186, 7.976], [3.158, 5.475, 8.02], [-4.709, 2.746, 8.031], [-1.584, 2.762, 8.033], [-3.148, 5.45, 8.095], [-0.053, 5.49, 9.812], [1.605, 2.733, 9.852], [6.254, 5.44, 9.867], [-4.709, 2.761, 9.906], [3.21, 5.471, 9.933], [-1.584, 2.718, 9.939], [-3.141, 5.484, 10.054], [1.558, 6.381, 10.409], [0.016, 3.672, 10.4], [3.105, 3.662, 10.395], [-1.542, 6.385, 10.416], [-1.524, 0.951, 10.435], [-6.3, 3.626, 10.48], [-3.16, 3.604, 10.665], [1.319, 6.071, 12.099], [0.269, 3.487, 12.129], [-6.617, 3.381, 12.232], [2.565, 4.126, 12.431], [-3.232, 3.43, 12.535], [-0.864, 6.595, 12.542], [-0.851, 1.474, 12.562], [4.723, 4.668, 13.052], [-5.06, 4.507, 13.422], [-3.376, 1.216, 13.472], [-1.312, 4.087, 13.587], [0.354, 1.891, 14.998], [3.669, 4.459, 15.056], [-0.383, 6.211, 15.085], [-3.477, 3.227, 15.184], [-1.152, 3.52, 15.821], [2.69, 2.369, 15.72], [1.899, 6.488, 15.652], [5.984, 5.166, 15.703], [-5.849, 2.927, 16.479], [-1.958, 1.358, 16.48], [-2.598, 5.46, 16.426], [1.173, 4.208, 16.403], [-1.15, 3.673, 18.07], [-5.026, 5.161, 17.995], [1.965, 6.457, 17.942], [-1.924, 7.767, 17.982], [-1.935, 1.438, 18.75], [-5.837, 2.82, 18.74], [1.244, 4.186, 18.711], [-2.7, 5.564, 18.671], [-0.334, 5.973, 19.466], [3.546, 4.71, 19.446], [-3.531, 3.243, 19.494], [0.462, 1.861, 19.417], [-1.892, 1.45, 21.009], [-5.858, 2.829, 21.009], [1.191, 4.079, 21.02], [-2.778, 5.574, 20.918]]}}, {"contact_face": "(111)", "contact_strains_percent": [6.1, 6.1], "area_angstrom2": 60.0, "formula": "Al35Ga29Ir32N63P21", "electron_barrier_eV": 1.42, "hole_barrier_eV": 2.76, "interface_energy_J_per_m2": 1.84, "rough_electron_barrier_at_the_opposite_face_eV": 1.53, "k_mesh": [4, 4, 1], "largest_force_eV_per_angstrom": 0.101, "relaxation_settled": true, "thickest_mixed_layer_angstrom": 0.3, "contact_atoms": 53, "contact_atoms_over_3.6_angstrom_from_the_semiconductors": 32, "structure_from_the_learned_potential": {"lattice_angstrom": [[6.291, 5.448, 0.0], [-7.864, 2.724, 0.0], [-2.317, 1.416, 36.819]], "species": ["P", "P", "P", "P", "Ir", "Ir", "Ir", "Ir", "Ir", "Ir", "Ir", "Ir", "P", "P", "P", "P", "P", "Al", "Al", "Al", "Al", "Al", "Al", "Al", "N", "N", "N", "N", "N", "N", "N", "Ga", "Ga", "Ga", "Ga", "Ga", "Ga", "Ga", "N", "N", "N", "N", "N", "N", "N", "Al", "Al", "Al", "Al", "Al", "Al", "Al", "N", "N", "N", "N", "N", "N", "N", "Ga", "Ga", "Ga", "Ga", "Ga", "Ga", "Ga", "N", "N", "N", "N", "N", "N", "N", "Al", "Al", "Al", "Al", "Al", "Al", "Al", "N", "N", "N", "N", "N", "N", "N", "Ga", "Ga", "Ga", "Ga", "Ga", "Ga", "Ga", "N", "N", "N", "N", "N", "N", "N", "Al", "Al", "Al", "Al", "Al", "Al", "Al", "N", "N", "N", "N", "N", "N", "N", "Ga", "Ga", "Ga", "Ga", "Ga", "Ga", "Ga", "N", "N", "N", "N", "N", "N", "N", "Al", "Al", "Al", "Al", "Al", "Al", "Al", "N", "N", "N", "N", "N", "N", "N", "P", "P", "P", "Ga", "Ir", "Ir", "Ir", "Ir", "P", "Ir", "Ir", "Ir", "Ir", "P", "P", "P", "P", "Ir", "Ir", "Ir", "Ir", "Ir", "Ir", "Ir", "Ir", "P", "P", "P", "P", "Ir", "Ir", "Ir", "Ir", "Ir", "Ir", "Ir", "Ir"], "cartesian_positions_angstrom": [[3.137, 3.619, -15.809], [-0.762, 4.976, -15.654], [-0.049, 0.88, -15.656], [-3.926, 2.307, -15.653], [3.866, 5.966, -15.002], [0.768, 3.088, -15.02], [-3.064, 4.544, -15.01], [-0.005, 7.267, -14.923], [3.145, 3.625, -13.559], [-0.197, 0.954, -13.241], [-0.73, 4.79, -13.248], [-3.807, 2.417, -13.236], [1.036, 3.22, -12.77], [3.857, 5.641, -12.755], [-3.329, 4.726, -12.76], [0.008, 7.255, -12.711], [-1.578, 2.72, -12.535], [-4.68, 2.681, -10.597], [-0.052, 5.438, -10.601], [0.021, 0.05, -10.6], [3.185, 5.454, -10.403], [-3.156, 5.41, -10.404], [1.55, 2.752, -10.409], [-1.571, 2.722, -10.242], [1.562, 6.317, -9.986], [-6.25, 3.639, -9.987], [-1.598, 6.384, -9.987], [3.147, 3.63, -9.91], [-1.536, 0.889, -9.832], [0.0, 3.669, -9.836], [-3.176, 3.61, -9.832], [1.561, 6.352, -7.967], [-1.569, 6.367, -7.968], [-6.281, 3.622, -7.968], [3.146, 3.631, -7.904], [-1.555, 0.888, -7.872], [-3.169, 3.626, -7.872], [0.009, 3.654, -7.874], [-1.572, 2.723, -7.276], [3.13, 5.45, -7.287], [1.578, 2.708, -7.287], [-3.134, 5.459, -7.287], [-7.838, 2.716, -7.284], [-0.006, 5.471, -7.284], [-4.736, 2.705, -7.284], [-4.724, 2.718, -5.375], [-3.139, 5.454, -5.374], [-1.571, 2.724, -5.368], [0.0, 5.457, -5.375], [0.01, -0.004, -5.375], [1.577, 2.716, -5.374], [3.139, 5.449, -5.374], [-6.29, 3.63, -4.812], [3.146, 3.631, -4.821], [-3.149, 3.632, -4.824], [-1.572, 6.356, -4.812], [-1.571, 0.903, -4.824], [0.003, 3.634, -4.824], [1.572, 6.355, -4.812], [-6.291, 3.632, -2.846], [3.145, 3.632, -2.846], [-3.145, 3.632, -2.846], [-1.573, 6.356, -2.846], [-1.573, 0.908, -2.846], [0.0, 3.632, -2.846], [1.573, 6.356, -2.846], [-4.718, 2.724, -2.178], [-3.145, 5.448, -2.178], [-1.573, 2.724, -2.178], [0.0, 5.448, -2.178], [0.0, 0.0, -2.178], [1.573, 2.724, -2.178], [3.145, 5.448, -2.178], [-4.718, 2.724, -0.286], [-3.145, 5.448, -0.286], [-1.573, 2.724, -0.286], [0.0, 5.448, -0.286], [0.0, 0.0, -0.286], [1.573, 2.724, -0.286], [3.145, 5.448, -0.286], [-6.291, 3.632, 0.286], [3.145, 3.632, 0.286], [-3.145, 3.632, 0.286], [-1.573, 6.356, 0.286], [-1.573, 0.908, 0.286], [0.0, 3.632, 0.286], [1.573, 6.356, 0.286], [-6.291, 3.632, 2.252], [3.145, 3.632, 2.252], [-3.145, 3.632, 2.252], [-1.573, 6.356, 2.252], [-1.573, 0.908, 2.252], [0.0, 3.632, 2.252], [1.573, 6.356, 2.252], [-4.718, 2.724, 2.919], [-3.145, 5.448, 2.919], [-1.573, 2.724, 2.919], [0.0, 5.448, 2.919], [0.0, 0.0, 2.919], [1.573, 2.724, 2.919], [3.145, 5.448, 2.919], [-4.714, 2.72, 4.81], [-3.142, 5.45, 4.805], [-1.576, 2.724, 4.807], [0.003, 5.448, 4.803], [-0.004, -0.0, 4.807], [1.577, 2.728, 4.809], [3.146, 5.449, 4.802], [-6.292, 3.63, 5.369], [3.154, 3.641, 5.396], [-3.144, 3.638, 5.394], [-1.568, 6.351, 5.395], [-1.581, 0.906, 5.399], [-0.005, 3.635, 5.386], [1.574, 6.345, 5.405], [-6.288, 3.625, 7.306], [-0.016, 3.632, 7.331], [-1.565, 6.346, 7.344], [3.166, 3.668, 7.349], [-1.6, 0.904, 7.356], [-3.144, 3.65, 7.35], [1.582, 6.332, 7.366], [1.579, 2.733, 7.942], [-4.718, 2.714, 7.972], [-1.576, 8.169, 7.983], [-1.578, 2.722, 8.024], [-3.14, 5.472, 8.054], [-0.004, 5.433, 8.074], [3.142, 5.453, 8.127], [1.636, 2.757, 9.78], [-4.679, 2.676, 9.835], [-0.047, 0.034, 9.837], [-1.625, 2.681, 9.903], [-3.193, 5.466, 9.945], [0.042, 5.448, 9.957], [3.138, 5.453, 10.099], [-6.27, 3.651, 10.301], [-3.164, 3.645, 10.411], [0.016, 3.546, 10.465], [-1.528, 0.909, 10.538], [1.534, 6.396, 10.563], [3.101, 3.603, 10.548], [-1.563, 6.396, 10.547], [-6.228, 3.671, 12.024], [0.142, 3.118, 12.149], [-1.278, 6.617, 12.262], [-3.526, 3.778, 12.344], [-0.586, 0.876, 12.6], [1.07, 7.208, 12.66], [2.461, 3.019, 12.68], [-1.27, 4.529, 13.193], [3.167, 5.445, 13.362], [-2.95, 6.606, 14.017], [-2.608, 2.195, 14.175], [1.071, 5.023, 14.382], [-6.318, 3.673, 14.429], [-4.771, 1.883, 15.029], [-0.709, 0.525, 15.062], [2.21, 3.114, 15.118], [-1.74, 4.738, 15.322], [-3.934, 4.177, 15.798], [-0.109, 2.818, 15.797], [-0.727, 6.816, 15.839], [3.351, 5.423, 15.807], [-0.714, 0.499, 17.384], [-4.632, 1.847, 17.33], [2.385, 3.228, 17.387], [-1.578, 4.593, 17.507], [3.217, 5.534, 18.133], [-0.787, 6.895, 18.143], [0.06, 2.704, 18.105], [-3.938, 4.115, 18.103], [-6.233, 3.647, 18.852], [-2.296, 2.296, 18.861], [-3.137, 6.446, 18.87], [0.828, 5.062, 18.775], [3.157, 5.524, 20.425], [-0.763, 6.838, 20.422], [0.084, 2.769, 20.394], [-3.881, 4.132, 20.359]]}, "structure_relaxed_in_r2scan": {"lattice_angstrom": [[6.291, 5.448, 0.0], [-7.864, 2.724, 0.0], [-2.21, 1.465, 36.803]], "species": ["P", "P", "P", "P", "Ir", "Ir", "Ir", "Ir", "Ir", "Ir", "Ir", "Ir", "P", "P", "P", "P", "P", "Al", "Al", "Al", "Al", "Al", "Al", "Al", "N", "N", "N", "N", "N", "N", "N", "Ga", "Ga", "Ga", "Ga", "Ga", "Ga", "Ga", "N", "N", "N", "N", "N", "N", "N", "Al", "Al", "Al", "Al", "Al", "Al", "Al", "N", "N", "N", "N", "N", "N", "N", "Ga", "Ga", "Ga", "Ga", "Ga", "Ga", "Ga", "N", "N", "N", "N", "N", "N", "N", "Al", "Al", "Al", "Al", "Al", "Al", "Al", "N", "N", "N", "N", "N", "N", "N", "Ga", "Ga", "Ga", "Ga", "Ga", "Ga", "Ga", "N", "N", "N", "N", "N", "N", "N", "Al", "Al", "Al", "Al", "Al", "Al", "Al", "N", "N", "N", "N", "N", "N", "N", "Ga", "Ga", "Ga", "Ga", "Ga", "Ga", "Ga", "N", "N", "N", "N", "N", "N", "N", "Al", "Al", "Al", "Al", "Al", "Al", "Al", "N", "N", "N", "N", "N", "N", "N", "P", "P", "P", "Ga", "Ir", "Ir", "Ir", "Ir", "P", "Ir", "Ir", "Ir", "Ir", "P", "P", "P", "P", "Ir", "Ir", "Ir", "Ir", "Ir", "Ir", "Ir", "Ir", "P", "P", "P", "P", "Ir", "Ir", "Ir", "Ir", "Ir", "Ir", "Ir", "Ir"], "cartesian_positions_angstrom": [[3.027, 3.538, -15.878], [-0.784, 4.945, -15.645], [-0.077, 0.834, -15.672], [-4.001, 2.285, -15.641], [3.822, 6.052, -14.993], [0.7, 3.007, -15.005], [-3.06, 4.472, -15.041], [-0.07, 7.229, -14.875], [3.147, 3.624, -13.643], [-0.234, 0.933, -13.21], [-0.754, 4.718, -13.237], [-3.803, 2.439, -13.211], [1.091, 3.247, -12.771], [3.883, 5.565, -12.767], [-3.349, 4.75, -12.782], [0.018, 7.267, -12.646], [-1.593, 2.687, -12.557], [-4.685, 2.684, -10.616], [-0.052, 5.459, -10.634], [0.031, 0.051, -10.628], [3.198, 5.471, -10.42], [-3.156, 5.401, -10.426], [1.538, 2.76, -10.42], [-1.569, 2.727, -10.255], [1.571, 6.32, -9.97], [-6.249, 3.65, -9.97], [-1.605, 6.384, -9.977], [3.148, 3.637, -9.924], [-1.53, 0.896, -9.822], [-0.002, 3.681, -9.832], [-3.173, 3.612, -9.823], [1.563, 6.353, -7.982], [-1.568, 6.372, -7.987], [-6.278, 3.626, -7.982], [3.149, 3.635, -7.932], [-1.552, 0.893, -7.887], [-3.165, 3.629, -7.886], [0.009, 3.66, -7.892], [-1.568, 2.727, -7.26], [3.133, 5.45, -7.28], [1.583, 2.714, -7.283], [-3.135, 5.465, -7.281], [-7.835, 2.719, -7.276], [-0.006, 5.476, -7.277], [-4.733, 2.707, -7.276], [-4.724, 2.719, -5.382], [-3.14, 5.456, -5.382], [-1.57, 2.726, -5.371], [-0.0, 5.459, -5.383], [0.011, -0.003, -5.382], [1.578, 2.719, -5.383], [3.14, 5.449, -5.382], [-6.288, 3.633, -4.804], [3.147, 3.633, -4.81], [-3.148, 3.635, -4.813], [-1.571, 6.358, -4.803], [-1.57, 0.905, -4.813], [0.006, 3.637, -4.813], [1.573, 6.357, -4.804], [-6.291, 3.632, -2.846], [3.145, 3.632, -2.846], [-3.145, 3.632, -2.846], [-1.573, 6.356, -2.846], [-1.573, 0.908, -2.846], [0.0, 3.632, -2.846], [1.573, 6.356, -2.846], [-4.718, 2.724, -2.178], [-3.145, 5.448, -2.178], [-1.573, 2.724, -2.178], [0.0, 5.448, -2.178], [0.0, 0.0, -2.178], [1.573, 2.724, -2.178], [3.145, 5.448, -2.178], [-4.718, 2.724, -0.286], [-3.145, 5.448, -0.286], [-1.573, 2.724, -0.286], [0.0, 5.448, -0.286], [0.0, 0.0, -0.286], [1.573, 2.724, -0.286], [3.145, 5.448, -0.286], [-6.291, 3.632, 0.286], [3.145, 3.632, 0.286], [-3.145, 3.632, 0.286], [-1.573, 6.356, 0.286], [-1.573, 0.908, 0.286], [0.0, 3.632, 0.286], [1.573, 6.356, 0.286], [-6.291, 3.632, 2.252], [3.145, 3.632, 2.252], [-3.145, 3.632, 2.252], [-1.573, 6.356, 2.252], [-1.573, 0.908, 2.252], [0.0, 3.632, 2.252], [1.573, 6.356, 2.252], [-4.718, 2.724, 2.919], [-3.145, 5.448, 2.919], [-1.573, 2.724, 2.919], [0.0, 5.448, 2.919], [0.0, 0.0, 2.919], [1.573, 2.724, 2.919], [3.145, 5.448, 2.919], [-4.718, 2.719, 4.815], [-3.146, 5.449, 4.809], [-1.579, 2.724, 4.811], [-0.001, 5.447, 4.806], [-0.007, -0.001, 4.811], [1.574, 2.728, 4.812], [3.142, 5.449, 4.807], [-6.295, 3.631, 5.366], [3.151, 3.64, 5.391], [-3.147, 3.638, 5.39], [-1.57, 6.352, 5.39], [-1.583, 0.908, 5.395], [-0.008, 3.634, 5.382], [1.57, 6.345, 5.4], [-6.293, 3.626, 7.311], [-0.022, 3.63, 7.334], [-1.569, 6.344, 7.346], [3.16, 3.667, 7.352], [-1.606, 0.903, 7.36], [-3.149, 3.649, 7.352], [1.575, 6.329, 7.37], [1.572, 2.732, 7.939], [-4.724, 2.716, 7.961], [-1.578, 8.167, 7.972], [-1.584, 2.722, 8.016], [-3.144, 5.47, 8.04], [-0.012, 5.428, 8.061], [3.137, 5.452, 8.105], [1.625, 2.759, 9.789], [-4.689, 2.676, 9.836], [-0.052, 0.034, 9.835], [-1.636, 2.68, 9.911], [-3.198, 5.467, 9.945], [0.034, 5.442, 9.961], [3.128, 5.449, 10.093], [-6.279, 3.654, 10.292], [-3.178, 3.648, 10.406], [0.002, 3.542, 10.464], [-1.542, 0.902, 10.505], [1.531, 6.39, 10.528], [3.095, 3.606, 10.527], [-1.565, 6.395, 10.526], [-6.239, 3.662, 12.02], [0.123, 3.116, 12.166], [-1.306, 6.62, 12.255], [-3.519, 3.776, 12.352], [-0.606, 0.862, 12.58], [1.037, 7.195, 12.62], [2.445, 3.012, 12.67], [-1.264, 4.546, 13.173], [3.202, 5.44, 13.372], [-2.957, 6.588, 14.013], [-2.65, 2.201, 14.126], [1.12, 5.017, 14.356], [-6.349, 3.656, 14.399], [-4.813, 1.906, 15.002], [-0.687, 0.479, 15.068], [2.177, 3.07, 15.124], [-1.702, 4.674, 15.329], [-3.928, 4.228, 15.719], [-0.141, 2.813, 15.77], [-0.702, 6.768, 15.836], [3.397, 5.439, 15.813], [-0.652, 0.504, 17.356], [-4.574, 1.875, 17.274], [2.403, 3.219, 17.375], [-1.609, 4.594, 17.51], [3.243, 5.536, 18.133], [-0.764, 6.917, 18.14], [0.087, 2.701, 18.076], [-3.978, 4.086, 18.022], [-6.199, 3.624, 18.857], [-2.219, 2.266, 18.836], [-3.096, 6.524, 18.874], [0.837, 5.093, 18.709], [3.114, 5.568, 20.432], [-0.71, 6.823, 20.429], [0.152, 2.772, 20.356], [-3.772, 4.165, 20.242]]}}, {"contact_face": "(100)", "contact_strains_percent": [-1.8, -5.5], "area_angstrom2": 42.8, "formula": "Al25Ga20Ir23N45P15", "electron_barrier_eV": 1.7, "hole_barrier_eV": 2.48, "interface_energy_J_per_m2": 1.69, "rough_electron_barrier_at_the_opposite_face_eV": 1.48, "k_mesh": [6, 4, 1], "largest_force_eV_per_angstrom": 0.067, "relaxation_settled": true, "thickest_mixed_layer_angstrom": 0.0, "contact_atoms": 38, "contact_atoms_over_3.6_angstrom_from_the_semiconductors": 25, "structure_from_the_learned_potential": {"lattice_angstrom": [[4.718, 2.724, 0.0], [-6.291, 5.448, 0.0], [-0.648, -0.552, 36.252]], "species": ["P", "P", "P", "Ir", "Ir", "Ir", "Ir", "Ir", "Ir", "P", "P", "P", "Al", "Al", "Al", "N", "N", "N", "N", "N", "Al", "Al", "Ga", "Ga", "Ga", "Ga", "Ga", "N", "N", "N", "N", "N", "Al", "Al", "Al", "Al", "Al", "N", "N", "N", "N", "N", "Ga", "Ga", "Ga", "Ga", "Ga", "N", "N", "N", "N", "N", "Al", "Al", "Al", "Al", "Al", "N", "N", "N", "N", "N", "Ga", "Ga", "Ga", "Ga", "Ga", "N", "N", "N", "N", "N", "Al", "Al", "Al", "Al", "Al", "N", "N", "N", "N", "N", "Ga", "Ga", "Ga", "Ga", "Ga", "N", "N", "N", "N", "N", "Al", "Al", "Al", "Al", "Al", "N", "N", "N", "N", "N", "P", "P", "P", "Ir", "Ir", "Ir", "Ir", "Ir", "P", "P", "P", "Ir", "Ir", "Ir", "Ir", "Ir", "Ir", "P", "P", "P", "Ir", "Ir", "Ir", "Ir", "Ir", "Ir"], "cartesian_positions_angstrom": [[-0.828, 6.59, -15.704], [-1.748, 2.91, -15.353], [1.399, 2.555, -14.9], [-3.748, 3.467, -14.188], [-5.159, 5.806, -14.241], [-1.46, 4.901, -14.201], [-2.828, 7.226, -14.284], [-0.302, 2.58, -13.282], [2.128, 3.872, -13.03], [-3.308, 5.389, -12.933], [0.096, 4.817, -12.559], [-0.447, 0.371, -12.584], [-3.15, 5.45, -10.481], [-0.013, 5.416, -10.329], [-0.013, 0.014, -10.329], [-1.582, 6.354, -9.886], [-4.704, 6.402, -9.97], [-3.123, 3.623, -9.965], [-0.018, 3.579, -9.877], [3.117, 3.643, -9.848], [-1.559, 2.664, -10.592], [1.571, 2.798, -10.6], [-1.573, 6.353, -7.888], [-3.12, 3.632, -7.939], [-4.706, 6.384, -7.944], [0.001, 3.597, -7.914], [3.127, 3.645, -7.897], [-1.577, 2.73, -7.255], [1.575, 2.721, -7.263], [-3.153, 5.447, -7.296], [0.017, 5.44, -7.31], [-1.56, 8.183, -7.301], [-3.151, 5.444, -5.377], [-1.574, 2.725, -5.361], [0.004, 5.446, -5.385], [0.005, 0.004, -5.381], [1.572, 2.72, -5.362], [-4.718, 6.352, -4.815], [-3.15, 3.631, -4.818], [-1.574, 6.355, -4.835], [3.148, 3.628, -4.817], [-0.0, 3.635, -4.817], [-4.718, 6.356, -2.846], [-3.145, 3.632, -2.846], [-1.573, 6.356, -2.846], [3.145, 3.632, -2.846], [0.0, 3.632, -2.846], [-3.145, 5.448, -2.178], [-1.573, 2.724, -2.178], [0.0, 5.448, -2.178], [0.0, 0.0, -2.178], [1.573, 2.724, -2.178], [-3.145, 5.448, -0.286], [-1.573, 2.724, -0.286], [0.0, 5.448, -0.286], [0.0, 0.0, -0.286], [1.573, 2.724, -0.286], [-4.718, 6.356, 0.286], [-3.145, 3.632, 0.286], [-1.573, 6.356, 0.286], [3.145, 3.632, 0.286], [0.0, 3.632, 0.286], [-4.718, 6.356, 2.252], [-3.145, 3.632, 2.252], [-1.573, 6.356, 2.252], [3.145, 3.632, 2.252], [0.0, 3.632, 2.252], [-3.145, 5.448, 2.919], [-1.573, 2.724, 2.919], [0.0, 5.448, 2.919], [0.0, 0.0, 2.919], [1.573, 2.724, 2.919], [-3.146, 5.445, 4.815], [-1.574, 2.727, 4.801], [0.004, 5.44, 4.801], [0.004, 0.003, 4.81], [1.57, 2.725, 4.808], [-4.718, 6.364, 5.388], [-3.145, 3.615, 5.405], [-1.559, 6.348, 5.371], [3.139, 3.644, 5.388], [-0.01, 3.629, 5.416], [3.138, 3.644, 7.333], [-1.555, 6.343, 7.314], [-0.012, 3.64, 7.363], [-3.142, 3.612, 7.356], [1.567, 0.924, 7.348], [4.696, 2.713, 7.944], [-3.132, 5.435, 7.929], [1.564, 2.767, 8.024], [0.011, 5.438, 8.092], [-1.567, 2.72, 8.12], [-6.204, 5.418, 9.812], [-3.174, 5.55, 9.79], [1.574, 2.633, 9.899], [-0.029, 5.485, 9.984], [-1.576, 2.697, 10.001], [1.558, 0.886, 10.277], [-1.601, 6.359, 10.399], [3.164, 3.555, 10.539], [-3.134, 3.718, 10.526], [0.019, 3.611, 10.666], [3.462, 3.017, 12.175], [-3.293, 4.33, 12.156], [0.052, 3.567, 12.4], [-2.145, 6.349, 12.501], [0.442, 5.573, 13.546], [-0.476, 1.702, 13.706], [1.846, 3.124, 13.737], [-1.764, 3.999, 13.729], [-1.499, 6.051, 14.904], [-2.483, 2.238, 15.168], [1.236, 1.391, 15.202], [1.703, 3.197, 16.661], [-5.62, 5.013, 16.407], [-1.977, 4.1, 16.476], [0.344, 5.444, 16.38], [-0.652, 1.826, 16.558], [-3.222, 6.394, 16.418], [-3.815, 4.534, 17.8], [-0.184, 3.639, 17.949], [3.554, 2.792, 17.983], [-0.582, 1.875, 19.452], [-3.302, 6.412, 19.186], [0.386, 5.432, 19.214], [-2.023, 4.098, 19.286], [1.761, 3.224, 19.692], [-5.588, 5.058, 19.205]]}, "structure_relaxed_in_r2scan": {"lattice_angstrom": [[4.718, 2.724, 0.0], [-6.291, 5.448, 0.0], [-0.644, -0.586, 36.356]], "species": ["P", "P", "P", "Ir", "Ir", "Ir", "Ir", "Ir", "Ir", "P", "P", "P", "Al", "Al", "Al", "N", "N", "N", "N", "N", "Al", "Al", "Ga", "Ga", "Ga", "Ga", "Ga", "N", "N", "N", "N", "N", "Al", "Al", "Al", "Al", "Al", "N", "N", "N", "N", "N", "Ga", "Ga", "Ga", "Ga", "Ga", "N", "N", "N", "N", "N", "Al", "Al", "Al", "Al", "Al", "N", "N", "N", "N", "N", "Ga", "Ga", "Ga", "Ga", "Ga", "N", "N", "N", "N", "N", "Al", "Al", "Al", "Al", "Al", "N", "N", "N", "N", "N", "Ga", "Ga", "Ga", "Ga", "Ga", "N", "N", "N", "N", "N", "Al", "Al", "Al", "Al", "Al", "N", "N", "N", "N", "N", "P", "P", "P", "Ir", "Ir", "Ir", "Ir", "Ir", "P", "P", "P", "Ir", "Ir", "Ir", "Ir", "Ir", "Ir", "P", "P", "P", "Ir", "Ir", "Ir", "Ir", "Ir", "Ir"], "cartesian_positions_angstrom": [[-0.776, 6.624, -15.709], [-1.803, 2.958, -15.483], [1.343, 2.57, -14.932], [-3.741, 3.476, -14.21], [-5.168, 5.832, -14.277], [-1.466, 4.916, -14.231], [-2.853, 7.272, -14.364], [-0.322, 2.594, -13.278], [2.123, 3.864, -12.998], [-3.309, 5.414, -12.966], [0.093, 4.847, -12.584], [-0.436, 0.368, -12.605], [-3.159, 5.454, -10.504], [-0.014, 5.411, -10.35], [-0.02, 0.01, -10.35], [-1.585, 6.349, -9.892], [-4.709, 6.396, -9.962], [-3.123, 3.627, -9.965], [-0.025, 3.583, -9.871], [3.121, 3.629, -9.833], [-1.556, 2.646, -10.61], [1.561, 2.803, -10.63], [-1.577, 6.353, -7.914], [-3.121, 3.629, -7.966], [-4.707, 6.382, -7.967], [-0.003, 3.595, -7.933], [3.124, 3.641, -7.91], [-1.582, 2.729, -7.251], [1.57, 2.715, -7.249], [-3.154, 5.443, -7.291], [0.014, 5.442, -7.302], [-1.561, 8.18, -7.291], [-3.15, 5.444, -5.387], [-1.575, 2.726, -5.369], [0.006, 5.446, -5.394], [0.006, 0.002, -5.388], [1.573, 2.72, -5.368], [-4.716, 6.353, -4.804], [-3.148, 3.633, -4.807], [-1.572, 6.353, -4.821], [3.15, 3.63, -4.806], [0.001, 3.635, -4.805], [-4.718, 6.356, -2.846], [-3.145, 3.632, -2.846], [-1.573, 6.356, -2.846], [3.145, 3.632, -2.846], [0.0, 3.632, -2.846], [-3.145, 5.448, -2.178], [-1.573, 2.724, -2.178], [0.0, 5.448, -2.178], [0.0, 0.0, -2.178], [1.573, 2.724, -2.178], [-3.145, 5.448, -0.286], [-1.573, 2.724, -0.286], [0.0, 5.448, -0.286], [0.0, 0.0, -0.286], [1.573, 2.724, -0.286], [-4.718, 6.356, 0.286], [-3.145, 3.632, 0.286], [-1.573, 6.356, 0.286], [3.145, 3.632, 0.286], [0.0, 3.632, 0.286], [-4.718, 6.356, 2.252], [-3.145, 3.632, 2.252], [-1.573, 6.356, 2.252], [3.145, 3.632, 2.252], [0.0, 3.632, 2.252], [-3.145, 5.448, 2.919], [-1.573, 2.724, 2.919], [0.0, 5.448, 2.919], [0.0, 0.0, 2.919], [1.573, 2.724, 2.919], [-3.152, 5.447, 4.824], [-1.58, 2.725, 4.804], [-0.003, 5.443, 4.807], [-0.002, 0.006, 4.819], [1.563, 2.725, 4.814], [-4.723, 6.368, 5.384], [-3.148, 3.615, 5.394], [-1.565, 6.351, 5.365], [3.131, 3.645, 5.381], [-0.018, 3.63, 5.403], [3.121, 3.649, 7.337], [-1.566, 6.343, 7.321], [-0.023, 3.637, 7.365], [-3.144, 3.606, 7.358], [1.556, 0.929, 7.364], [4.679, 2.716, 7.917], [-3.144, 5.429, 7.914], [1.553, 2.773, 8.021], [0.004, 5.437, 8.062], [-1.572, 2.719, 8.122], [-6.237, 5.429, 9.8], [-3.195, 5.543, 9.787], [1.56, 2.642, 9.919], [-0.03, 5.472, 9.965], [-1.582, 2.692, 10.025], [1.532, 0.889, 10.229], [-1.604, 6.361, 10.301], [3.157, 3.545, 10.554], [-3.154, 3.703, 10.512], [0.004, 3.627, 10.674], [3.468, 2.949, 12.196], [-3.338, 4.35, 12.136], [0.05, 3.612, 12.433], [-2.068, 6.311, 12.346], [0.42, 5.613, 13.548], [-0.462, 1.721, 13.662], [1.858, 3.14, 13.737], [-1.807, 4.083, 13.749], [-1.363, 5.978, 15.06], [-2.378, 2.24, 15.126], [1.28, 1.362, 15.145], [1.765, 3.171, 16.668], [-5.521, 5.009, 16.456], [-1.823, 4.117, 16.546], [0.52, 5.472, 16.42], [-0.584, 1.81, 16.542], [-3.166, 6.381, 16.424], [-3.71, 4.557, 17.892], [-0.045, 3.593, 18.027], [3.668, 2.732, 17.929], [-0.599, 1.812, 19.496], [-3.21, 6.421, 19.247], [0.468, 5.44, 19.294], [-1.926, 4.105, 19.353], [1.748, 3.138, 19.756], [-5.527, 5.062, 19.289]]}}], "notes_on_the_results": {"notes": ["the search could add or remove atoms at the chemical potentials given, as if from a reservoir, and the interface energy includes what that gained; had the two crystals been their only source, with pure elements left over or the alloy's proportions shifted, the same cells would give 2.32 J/m², or less if those elements reacted in turn"]}, "run_times": ["structure search with the learned potential PET-MAD, 3 runs (128 to 180 atoms): 681 to 997 s each on 16 vCPUs (AMD EPYC).", "r²SCAN relaxation in our DFT code, 3 runs (128 to 180 atoms): 244 to 384 s each on 16 vCPUs (Intel Xeon).", "r²SCAN single point in our DFT code (180 atoms): 2,270 s on 16 vCPUs (Intel Xeon).", "r²SCAN single point in our DFT code, 2 runs (128 to 180 atoms): 182 to 206 s each on 16 vCPUs (Intel Xeon)."]}